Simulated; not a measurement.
{"property": "binding energies and charge levels of a defect pair", "host": "monoclinic ZrO₂", "formula": "ZrO2", "space_group": "P2_1/c", "defect": "Ga on a site of Zr next to La on a site of Zr", "symbol": "Ga_Zr–La_Zr", "method": "The defects' values and the gaps are calculated by DFT, and not measured. The main ones are the hybrid HSE06's, with PBE0's and r²SCAN's beside them where those were obtained. The program is the DFT code, a plane-wave PAW code, at 420 eV, with one mean-value k-point in each supercell. In every functional the cell is held at r²SCAN's lattice, and the host's sites and the distances between them are r²SCAN's. At each charge r²SCAN relaxed many starts in the small cell (sites, bonds made or broken, spins and random moves), and the best of those in the main cell. HSE06 then relaxed the best few at the charges that might be stable, with further starts where a carrier might settle on one atom. PBE0, whose gap is wider, relaxed HSE06's lowest states again. Charged cells have Kumagai and Oba's correction (Phys. Rev. B 89, 195205), by our own code, with the static permittivity. Band edges are the perfect crystal's in the same functional, a hybrid's from a coarse mesh plus r²SCAN's change to a fine one, and they aren't shifted to the measured gap. As a check of the size, r²SCAN's lowest structures were relaxed again in the large cell. There is no spin–orbit coupling, dispersion term or vibrational energy. Each run's spin is collinear and fixed. Open shells with no net spin were tried only on dangling bonds in a covalent crystal, or where some moments had turned over by themselves. Holes on separate anions were mostly tried only with parallel spins, so their net spin is undecided.", "known_error": "Against 60 measured levels of pairs, most of them in Si and none a deep one in an oxide, this method's HSE06 missed by 0.09 eV on average and by at most 0.42, so close levels or spins may be in the wrong order, and 14 of the 60 came out metastable or at or beyond a band's edge. Against 18 measured binding energies HSE06 missed by 0.21 eV on average and by at most 0.74, nearly always binding too strongly. Other functionals' values weren't checked against measurements. Levels in wide-gap oxides and nitrides are probably less sure, since they move with the share of exact exchange. The large cell moved about 95% of r²SCAN's levels and bindings by 0.09 eV or less, though it tends to move a layered host's further. Searching 61 defects again, with three times the random moves, found a lower state in HSE06 for 5 of them, by 0.2 to 0.5 eV, and at 7 of 183 stable charges.", "definitions": "The two parts are nearest neighbours of their kinds of site, and an interstitial lies beside its partner or on an atom beside it. A binding energy is the separate parts' energy less the pair's, so it's positive where they attract. At a fixed charge the parts share it in the cheapest way that their counted states allow, which may leave a hole (h⁺) or an electron (e⁻) to the crystal. At a given Fermi level each has its own stable charge, and electrons come and go at that level. A neutral defect is the lowest of its neutral state and its charged ones with their carriers given to the crystal, at the band's edge or self-trapped. Each charge has the lowest sites, shape and spin that were found for it, so a level may join states on unlike sites. Levels are thermodynamic. Stable charges, structures and unlabelled values are HSE06's. A level at or just beyond an edge is of a localised state, and may lie inside the real gap, above all where HSE06's is too narrow. Another functional's values are for the same charges, from its own valence band, and may lie outside its own gap. They're left out where no such state was obtained in it, or its lowest isn't counted. A state isn't counted if a carrier has over 30% of its weight spread on the far half of the atoms, so shallow, hydrogen-like levels are missing, and such a donor or acceptor shows as charged across the gap. Nor is one in which the host breaks down at an extreme charge, by joining its anions with more holes than the parts bring or by further atoms leaving their sites, though most that have a milder charge's shape do count, as do most pairs with v_O at +2. Such states weren't searched in full. A state's energy is its cell's less the perfect cell's, with its electrons exchanged at the valence band's top and no reservoir for its atoms. Its nearest atoms are in Å from its middle. An atom's moment is the spin in its share of the cell, which can be a neighbour's dangling bond's. A small v is a vacancy.", "notes_with_values_in_HSE06_unless_they_name_another_method": ["Some of these results are doubtful; see the notes after them."], "band_gap_eV": {"HSE06": 5.21, "PBE0": 5.97, "r2SCAN": 4.16}, "binding_energies": {"at_fixed_charge": [{"reaction": "Ga_Zr(+1) + La_Zr(0) → Ga_Zr–La_Zr(+1)", "doubt": "Undecided, since in HSE06 it would move by -1.0 eV with the rearranged states that aren't counted.", "binding_eV": {"HSE06": 1.9}}, {"reaction": "Ga_Zr(0) + La_Zr(0) → Ga_Zr–La_Zr(0)", "doubt": "Undecided, since in HSE06 it would move by -0.7 eV with the rearranged states that aren't counted.", "binding_eV": {"HSE06": 1.98, "PBE0": 1.99, "r2SCAN": 1.72, "r2SCAN_in_the_large_cell": 1.71}}, {"reaction": "Ga_Zr(-1) + La_Zr(-1) → Ga_Zr–La_Zr(-2)", "binding_eV": {"HSE06": 0.29, "PBE0": 0.3, "r2SCAN": 0.33, "r2SCAN_in_the_large_cell": 0.3}}], "by_fermi_level_in_HSE06": [{"fermi_level": "the host's own trapped hole's", "reaction": "Ga_Zr(+2) + La_Zr(+2) + 3 e⁻ → Ga_Zr–La_Zr(+1)", "doubt": "Undecided, since in HSE06 it would move by -2.3 eV with the rearranged states that aren't counted.", "binding_eV": {"HSE06": 1.54}}, {"fermi_level": "mid-gap", "reaction": "Ga_Zr(-1) + La_Zr(-1) → Ga_Zr–La_Zr(-2)", "binding_eV": {"HSE06": 0.29}}, {"fermi_level": "the conduction band's bottom", "reaction": "Ga_Zr(-1) + La_Zr(-1) → Ga_Zr–La_Zr(-2)", "binding_eV": {"HSE06": 0.29}}], "between_neutral_defects_in_HSE06": {"binding_eV": {"HSE06": 1.98}, "with_their_carriers_in_the_crystal": []}, "further_apart_in_r2SCAN": {"charge": -2, "about": "Some pairings beyond nearest neighbours, on the nearest pair's kinds of site, each relaxed once at its spin, with no search. A negative energy means that it's bound more strongly.", "pairings": [{"sites_apart_Å": 4.56, "energy_above_the_nearest_pair_eV": {"r2SCAN": 0.44}}]}}, "stable_charges_in_HSE06": [1, 0, -2], "charge_transition_levels": [{"transition": "(+1/0)", "above_valence_band_eV": {"HSE06": 0.4, "r2SCAN": -0.24}, "below_conduction_band_in_HSE06_eV": 4.8}, {"transition": "(0/-2)", "above_valence_band_eV": {"HSE06": 1.6, "PBE0": 1.99, "r2SCAN": 0.84, "r2SCAN_in_the_large_cell": 0.87}, "below_conduction_band_in_HSE06_eV": 3.6}], "levels_of_metastable_charges_between": [{"transition": "(0/-1)", "above_valence_band_eV": {"HSE06": 1.78, "r2SCAN": 0.85}, "below_conduction_band_in_HSE06_eV": 3.43}, {"transition": "(-1/-2)", "above_valence_band_eV": {"HSE06": 1.43, "r2SCAN": 0.84}, "below_conduction_band_in_HSE06_eV": 3.78}], "parts_alone": {"Ga_Zr": {"stable_charges_in_HSE06": [2, 1, 0, -1], "charge_transition_levels": [{"transition": "(+2/+1)", "above_valence_band_eV": {"HSE06": 0.26, "PBE0": 0.63}, "below_conduction_band_in_HSE06_eV": 4.95}, {"transition": "(+1/0)", "above_valence_band_eV": {"HSE06": 0.48, "PBE0": 0.86}, "below_conduction_band_in_HSE06_eV": 4.73}, {"transition": "(0/-1)", "above_valence_band_eV": {"HSE06": 0.78, "PBE0": 1.17, "r2SCAN": 0.15, "r2SCAN_in_the_large_cell": 0.14}, "below_conduction_band_in_HSE06_eV": 4.42}]}, "La_Zr": {"stable_charges_in_HSE06": [2, 1, 0, -1], "charge_transition_levels": [{"transition": "(+2/+1)", "above_valence_band_eV": {"HSE06": 0.28, "PBE0": 0.66}, "below_conduction_band_in_HSE06_eV": 4.93}, {"transition": "(+1/0)", "above_valence_band_eV": {"HSE06": 0.36, "PBE0": 0.74, "r2SCAN": -0.12, "r2SCAN_in_the_large_cell": -0.11}, "below_conduction_band_in_HSE06_eV": 4.85}, {"transition": "(0/-1)", "above_valence_band_eV": {"HSE06": 0.73, "PBE0": 1.11, "r2SCAN": 0.16, "r2SCAN_in_the_large_cell": 0.18}, "below_conduction_band_in_HSE06_eV": 4.47}]}}, "states": [{"method": "HSE06", "charge": 1, "stable_for_fermi_levels_eV": [0.0, 0.4], "net_spin_μB": 1, "structure": "One O lies between the sites, with 1 O at 1.29 Å, 1 Ga at 2.04 Å, 1 La at 2.71 Å and 1 Zr at 2.75 Å. One Ga lies 0.54 Å from a 7-fold site of Zr, with 5 O at 1.84 to 2.07 Å. One La lies on a 7-fold site of Zr, with 8 O at 2.23 to 2.98 Å. A 3-fold site of O is empty, 1.45 Å from the O, 2.57 Å from the Ga and 1.81 Å from the La. Its largest moments, in μB, are 0.45 on O and 0.44 on O.", "energy_eV": {"HSE06": -1655.946}, "of_which_Kumagai_Oba_correction_eV": 0.055, "nearest_atoms": ["O 0.17 -0.92 0.56", "Ga 1.05 0.75 1.34", "La -1.38 0.55 -1.10", "O -0.39 -1.41 1.61", "O 1.66 1.91 2.63", "O -0.68 1.37 1.04", "O 1.95 1.77 -0.04", "O 1.85 -0.64 2.65", "O -0.33 2.38 -1.84", "Zr 1.50 -2.04 -1.58", "O 0.40 -0.91 -3.00", "O -2.41 -0.89 -2.59", "O -3.13 1.84 -0.02", "O 2.54 -0.94 -0.08", "O -2.79 -1.01 0.18", "O -2.73 1.81 -2.79", "O -0.38 -2.94 -1.74"]}, {"method": "HSE06", "charge": 0, "stable_for_fermi_levels_eV": [0.4, 1.6], "net_spin_μB": 0, "structure": "One O lies between the sites, with 1 O at 1.45 Å, 1 Ga at 1.97 Å, 2 Zr at 2.23 to 2.84 Å and 1 La at 2.90 Å. One Ga lies 0.47 Å from a 7-fold site of Zr, with 5 O at 1.86 to 2.03 Å. One La lies 0.32 Å from a 7-fold site of Zr, with 8 O at 2.23 to 3.19 Å. A 3-fold site of O is empty, 1.14 Å from the O, 2.42 Å from the Ga and 1.78 Å from the La.", "energy_eV": {"HSE06": -1655.542}, "of_which_Kumagai_Oba_correction_eV": 0, "nearest_atoms": ["O 0.89 0.01 0.51", "Ga 0.95 1.58 -0.67", "La -1.66 -1.24 -0.10", "O 2.11 -0.02 1.27", "O -0.78 2.26 -0.70", "O 2.08 2.74 -1.68", "O 0.17 0.42 -2.11", "O 1.72 2.59 0.92", "O -0.65 -3.10 -0.79", "Zr 0.62 -1.09 2.43", "O -2.71 0.20 -1.55", "O -1.04 -2.10 2.01", "O -3.08 0.24 1.23", "O -3.03 -2.50 -1.73", "O 2.70 0.02 -1.50", "O -3.46 -2.57 1.02", "O 1.67 -2.59 0.99", "O -0.61 0.49 2.90", "Zr 3.24 -1.47 -0.09"], "next_state_found": {"method": "HSE06", "higher_by_eV": {"HSE06": 0.05}, "net_spin_μB": 0, "structure": "One O lies between the sites, with 1 O at 1.45 Å, 1 Ga at 2.01 Å, 1 Zr at 2.20 Å and 1 La at 2.86 Å. One Ga lies 0.61 Å from a 7-fold site of Zr, with 5 O at 1.85 to 2.07 Å. One La lies 0.35 Å from a 7-fold site of Zr, with 8 O at 2.23 to 3.01 Å. A 3-fold site of O is empty, 1.25 Å from the O, 2.61 Å from the Ga and 1.73 Å from the La."}}, {"method": "HSE06", "charge": -1, "stable_for_fermi_levels_eV": null, "net_spin_μB": 1, "structure": "One Ga lies 0.33 Å from a 7-fold site of Zr, with 6 O at 1.91 to 2.26 Å. One La lies 0.32 Å from a 7-fold site of Zr, with 7 O at 2.24 to 2.52 Å. Those two atoms are 3.79 Å apart. Its largest moments, in μB, are 0.50 on O and 0.47 on O.", "energy_eV": {"HSE06": -1653.764}, "of_which_Kumagai_Oba_correction_eV": 0.099}, {"method": "HSE06", "charge": -2, "stable_for_fermi_levels_eV": [1.6, 5.21], "net_spin_μB": 0, "structure": "One Ga lies on a 7-fold site of Zr, with 6 O at 1.89 to 2.18 Å. One La lies on a 7-fold site of Zr, with 7 O at 2.26 to 2.51 Å. Those two atoms are 3.75 Å apart.", "energy_eV": {"HSE06": -1652.336}, "of_which_Kumagai_Oba_correction_eV": 0.362, "nearest_atoms": ["Ga 1.32 -1.31 -0.24", "La -1.32 1.31 0.24", "O 0.60 0.14 0.74", "O -0.33 -2.28 -0.45", "O 2.10 -2.48 1.24", "O 0.56 -0.44 -1.96", "O 2.47 -2.70 -1.34", "O 2.94 -0.08 -1.04", "O -0.27 3.17 -0.47", "O -2.33 -0.18 -1.23", "O -0.62 2.17 2.34", "O -2.73 -0.21 1.59", "O -3.13 2.63 1.37", "O -2.69 2.58 -1.44", "O 2.86 0.12 1.82"], "next_state_found": {"method": "HSE06", "higher_by_eV": {"HSE06": 0.2}, "net_spin_μB": 0, "structure": "One Ga lies 0.39 Å from a 7-fold site of Zr, with 5 O at 1.88 to 2.16 Å. One La lies on a 7-fold site of Zr, with 8 O at 2.25 to 3.20 Å. Those two atoms are 3.24 Å apart."}}, {"method": "HSE06", "charge": -3, "stable_for_fermi_levels_eV": null, "net_spin_μB": 1, "structure": "One La lies on a 7-fold site of Zr, with 7 O at 2.23 to 2.48 Å. One Ga lies 0.34 Å from a 7-fold site of Zr, with 3 O at 1.87 to 2.02 Å. Those two atoms are 3.86 Å apart. Its largest moments, in μB, are 0.50 on Ga.", "energy_eV": {"HSE06": -1646.512}, "of_which_Kumagai_Oba_correction_eV": 0.754}, {"method": "HSE06", "charge": -4, "stable_for_fermi_levels_eV": null, "net_spin_μB": 0, "structure": "One La lies on a 7-fold site of Zr, with 7 O at 2.23 to 2.50 Å. One Ga lies on a 7-fold site of Zr, with 4 O at 2.00 to 2.60 Å. Those two atoms are 3.75 Å apart.", "energy_eV": {"HSE06": -1641.192}, "of_which_Kumagai_Oba_correction_eV": 1.313}], "search": {"charges_tried": [-4, -3, -2, -1, 0, 1], "r2SCAN_relaxations_in_the_small_cell": 317, "r2SCAN_relaxations_in_the_main_cell": 38, "HSE06_relaxations": 30}, "host_crystal": {"lattice": "relaxed in r²SCAN", "primitive_cell_Å": ["5.1540 0.0000 -0.0098", "0.0000 5.2256 0.0000", "-0.8618 0.0000 5.2606"], "atoms_Å": ["Zr 0.9036 0.2201 1.5249", "Zr 3.3885 5.0055 3.7259", "Zr 3.8195 2.8328 1.0956", "Zr 0.4727 2.3927 4.1552", "O -0.1904 3.8812 2.7459", "O 4.4826 1.3444 2.5049", "O 4.0516 1.2684 5.1352", "O 0.2405 3.9572 0.1156", "O 1.6574 0.8734 3.4432", "O 2.6348 4.3522 1.8076", "O 2.2039 3.4861 4.4379", "O 2.0883 1.7394 0.8129"], "static_permittivity_in_r2SCAN_xx_yy_zz": [22.5, 21.0, 16.8], "supercells": {"small": {"atoms": 72, "nearest_image_Å": 9.6}, "main": {"atoms": 144, "nearest_image_Å": 12.5, "matrix": [[-1, -2, -1], [1, -2, 1], [-2, 1, 1]], "k_point": [0.23, -0.23, 0.208]}, "large": {"atoms": 288, "nearest_image_Å": 16}}}, "notes_on_the_results": {"notes_with_values_in_HSE06_unless_they_name_another_method": ["Ga_Zr–La_Zr(+1) has more of the host's atoms off their sites than at -2, so its further carriers may be held by the rearranged host as much as by the defect.", "Ga_Zr–La_Zr(+1) wasn't searched in full, and its shape wasn't carried to further charges.", "Ga_Zr–La_Zr(0) has more of the host's atoms off their sites than at -2, so its further carriers may be held by the rearranged host as much as by the defect.", "The search of Ga_Zr–La_Zr(+1) was cut short, or few of its relaxations ended as this defect, so a lower state may be missing.", "Ga_Zr(+1) has a state in which atoms of the host have joined or left their sites to take the further holes, which isn't counted. It would lie under the less positive charges for a Fermi level below 1.09 eV. The state that is given lies 0.91 eV above it.", "Ga_Zr(+2) has a state in which atoms of the host have joined or left their sites to take the further holes, which isn't counted. It would lie under the less positive charges for a Fermi level below 0.99 eV. The state that is given lies 1.46 eV above it.", "La_Zr(+1) has a state in which atoms of the host have joined or left their sites to take the further holes, which isn't counted. It would lie under the less positive charges for a Fermi level below 1.02 eV. The state that is given lies 0.96 eV above it.", "La_Zr(+2) has a state in which atoms of the host have joined or left their sites to take the further holes, which isn't counted. It would lie under the less positive charges for a Fermi level below 0.73 eV. The state that is given lies 0.82 eV above it.", "In HSE06 the host traps a hole by itself, 0.17 eV from the band's edge, so a further one that a defect holds no more than 0.05 eV deeper isn't counted."]}, "run_times": ["search of many r²SCAN relaxations, four at a time, in the small cell, 8 runs (72 atoms): 467 to 1,479 s each on 16 vCPUs (AMD EPYC).", "r²SCAN relaxation, in the main cell, 40 runs: 39 to 299 s each on 8 vCPUs (AMD EPYC, Intel Xeon).", "HSE06 band edges, in the primitive cell (12 atoms): 15 s on 32 vCPUs (AMD EPYC).", "r²SCAN band edges, in the primitive cell, 2 runs (12 atoms): 4 to 33 s each on 32 vCPUs (AMD EPYC).", "HSE06 relaxation, in the main cell, 31 runs: 6 to 27 s each on one H100.", "r²SCAN relaxation, in the large cell, 3 runs: 4 to 7 s each on one H100.", "PBE0 relaxation, in the main cell, 3 runs: 5 to 7 s each on one H100.", "PBE0 band edges, in the primitive cell (12 atoms): 13 s on 32 vCPUs (AMD EPYC)."]}